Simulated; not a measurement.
{"formula": "Sc12Co5Ga", "space_group": "Immm", "property": "Bader charges", "method": {"name": "r²SCAN, with Bader's analysis of the density", "program": "our DFT code", "known_error": "In our tests on over 100 crystals, our DFT code's and VASP's mean charges of an element differed by 0.01 e in the median, and by about 0.3 e at most, in perchlorates, where our DFT code's match a calculation with all the electrons."}, "notes": ["Sites are numbered by element in the order of the structure's list, and are given only where an element's atoms differ by 0.05 e or more.", "A Bader charge is not an oxidation state: in a salt it's usually smaller, and in an alloy it also counts how the atoms share the space.", "Our own script averages the atoms' charges, and gives any maximum of the density on a bond between two like atoms of a non-metal or metalloid to those atoms.", "Electrons between the atoms, as in an electride, count as an atom's unless the density has a maximum there.", "The remaining notes are on the crystal's structure and ground state.", "r²SCAN puts the magnetic metals Cr, Fe and Co too low in energy beside many of their compounds, so one that has been made can seem unstable, most of all where that element is among its competing phases.", "r²SCAN can give a metal moments that are too large, or that the real one lacks, and can choose the wrong order."], "structure": {"cell": {"a": 8.565, "b": 8.803, "c": 9.099}, "sites": [["Sc", "8l", 0, 0.1917, 0.2329], ["Sc", "8m", 0.3053, 0, 0.3252], ["Sc", "8n", 0.2754, 0.18, 0], ["Co", "2a", 0, 0, 0], ["Co", "4g", 0, 0.3464, 0], ["Co", "4j", 0.5, 0, 0.1191], ["Ga", "2c", 0.5, 0.5, 0]], "relaxed_in": "r²SCAN", "starting_structure": "a calculated one from the Alexandria database"}, "values": {"mean_charges_e": {"Sc": 1.18, "Co": -2.33, "Ga": -2.53}, "charges_of_unlike_sites_e": {"Sc1": 1.06, "Sc2": 1.22, "Sc3": 1.27, "Co1": -2.53, "Co2": -2.44, "Co3": -2.12}, "mean_basin_volumes_Å3": {"Sc": 14.3, "Co": 27.0, "Ga": 36.7}}, "ground_state": {"method": "r²SCAN", "program": "our DFT code", "energy_above_hull_meV_per_atom": 20, "magnetic_order": "antiferromagnetic"}, "run_times": {"this_property": ["Our DFT code, r²SCAN single point with Bader charges (36 atoms, 128 k-points, spin-polarised): 3.3 min on 16 vCPUs (AMD EPYC)."]}}